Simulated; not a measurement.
{"step": "IrCp(CO)2* → Ir(CO)2* + (Cp)*", "abbreviations": {"Cp": "cyclopentadienyl, C5H5"}, "face": "Ir(211)", "about": "Part of a network of reactions for the thermal atomic layer deposition of Ir on itself. The slab was cut from the crystal at rev-vdW-DF2's lattice (a = 3.859 Å), and is 8.5 Å thick, with its lowest 50% of atoms held. It has (111) terraces three atoms wide, between (100) steps. In rev-vdW-DF2's tests of this slab with Cl, CO and an adatom, a finer k-mesh than the energies' moved an energy of adsorption by up to 0.008 eV (0.4%), a wider cell (where the site was the same) by 0.009 eV (0.5%), and more held layers by 0.02 eV (1.2%), where the percentages are of those energies' mean size.", "method": "Plane-wave PAW DFT in our DFT code. rev-vdW-DF2 made the structures and vibrations, from starts that learned potentials proposed, and r²SCAN+rVV10, optB88-vdW and RPBE are single points on those structures. optB88-vdW is close kin to rev-vdW-DF2, so their agreement shows little, and RPBE has no dispersion, so it binds large fragments too weakly. A star marks what is adsorbed. Each fragment is alone in its cell on a clean face, where a film that grows is crowded and rough. Energies are electronic, with no zero-point energy unless they say so. The slab is Ir120, with its lowest 60 atoms held, in a cell of 1.82 nm² by 25 Å, with a dipole correction. Its k-mesh is 2×2 shifted for structures and 2×2 shifted for energies, which are extrapolated from a Gaussian smearing of 0.2 eV. Each energy had a search for lower electronic states. rev-vdW-DF2's also tested for a magnet, and the other methods have spin only where it found one. Wavenumbers are with the slab held still, so by the reduced mass the stretch of a bond to one of its atoms is too low, by up to about half where that atom is much the lighter. Reactants and products are each at their lowest found, and apart, from runs that aren't among those timed here. For a metal complex that any cycle doses, a whole silane, H2, O2, O3 and N2O, that is only among the forms in which it lands from the gas. Free molecules and solids were relaxed in rev-vdW-DF2 too, in cells and meshes of their own, and each method has one cutoff for them and the slab. Atoms count as bonded within 1.22 times the sum of their covalent radii plus 0.1 Å, and hollows of different stacking aren't told apart.", "search": "The learned potential PET-MAD began 32 scans, and refined the lowest, which it also tried at 24 other places. Another learned potential climbed from 32 copies of the lowest tops. DFT tried 4 of the lowest paths, and a lower one may exist. Moves between sites and conformers are taken to be faster than the step. One calculator jumped between all these structures, which is the likely cause of any warning on its trajectory's energy.", "known_errors": ["Against 15 barriers of small molecules on Ru, Rh, Ir and NiAl, derived from measurements (three are those of functionals that match molecular beams, one of them RPBE), the mean absolute error was 0.41 eV (46% of the mean size) in rev-vdW-DF2, 0.50 (55%) in r²SCAN+rVV10, 0.35 (39%) in optB88-vdW and 0.16 (18%) in RPBE. On average rev-vdW-DF2 put the 7 from the gas 0.56 eV (77%) too low, the 5 splittings on the surface 0.29 eV (31%) too low and the 3 recombinations 0.28 eV (22%) too high. In rev-vdW-DF2, 29 differences between them of over 0.2 eV (0.87 on average) were 58% off, and 86% had the right sign. So rev-vdW-DF2 missed our pass mark (0.2 eV and 25%, with differences under 50% off and 85% right in sign). RPBE met it. Trends between faces are barely tested. No measured case had a halogen, a precursor or a large ligand, or was on Mo or a silicide.", "In all 26 whole reactions that were checked against tabulated enthalpies (of metal halides, carbonyls and RuO₄), all four methods put the way from the gaseous precursor to the film too far uphill, by a mean 1.6 to 1.9 eV a molecule (47% to 57% of the mean size). Their spread doesn't show this error, and how it's shared among the steps is unknown.", "A random 162 steps were searched again on PET-MAD alone, about three times as hard and from another seed. In rev-vdW-DF2 its top was over 0.1 eV lower (about 14% of a typical barrier) in 24, and that much higher in 11. Only 10 of the lower ones were converged saddles that lead to the products, and those were at most 0.5 eV lower.", "As a test of the program alone, VASP made r²SCAN+rVV10 single points on the same structures for 1099 steps of smaller fragments without spin. Its barriers differed from our DFT code's by a mean 0.004 eV (0.6% of their mean size), and by at most 0.03."], "outcome": "The top is a saddle that was converged on DFT's forces, with a negative curvature along its mode. DFT relaxations from its two sides gave the structures before and after it. Those could stop at 0.05 eV/Å, so either may be a shelf and no true minimum. The Ir–C distance is already 2.80 Å in the minimum before this saddle, which is past what counts as a bond. ", "top_above_the_free_molecule_eV": {"rev-vdW-DF2": -4.96, "r²SCAN+rVV10": -5.56, "optB88-vdW": -4.76, "RPBE": -2.82, "range": "2.74 eV, 61% of their mean size (0.80 eV without RPBE)", "signs": "agree"}, "reaction_energy_eV": {"rev-vdW-DF2": -0.81, "r²SCAN+rVV10": -0.86, "optB88-vdW": -0.79, "RPBE": -1.05, "range": "0.26 eV, 30% of their mean size (0.07 eV without RPBE)", "signs": "agree"}, "in_rev-vdW-DF2": {"apart": {"IrCp(CO)2*": "Ir to 5 Ir; C to 1 Ir (×5)", "Ir(CO)2*": "Ir to 5 Ir; C to 1 Ir", "(Cp)*": "C to 1 Ir (×5)"}, "along_the_path": {"before": {"eV_against_the_top_on_the_structures_mesh": -0.28, "parting_Ir1–C2_Å": 2.8, "bonded": "Ir to 5 Ir; C to 1 Ir (×7)"}, "top": {"eV_against_the_top_on_the_structures_mesh": 0.0, "parting_Ir1–C2_Å": 3.38, "bonded": "Ir to 5 Ir; C to 1 Ir (×6)"}, "after": {"eV_against_the_top_on_the_structures_mesh": -0.04, "parting_Ir1–C2_Å": 3.74, "bonded": "Ir to 5 Ir; C to 1 Ir (×6)"}}, "at_the_top": {"bonds_to_the_slab_Å": {"Ir1–Ir(s)": [2.67, 2.68, 2.68, 2.72, 2.72], "C4–Ir(s)": [2.16], "C6–Ir(s)": [2.18], "C8–Ir(s)": [2.18], "C10–Ir(s)": [2.16], "C12–Ir(s)": [2.0], "C14–Ir(s)": [2.0]}, "own_bonds_Å": {"C2–C4": 1.45, "C4–C6": 1.45, "C6–C8": 1.48, "C2–C10": 1.45, "C8–C10": 1.45, "Ir1–C12": 2.05, "C12–O13": 1.18, "Ir1–C14": 2.04, "C14–O15": 1.18}, "bader_charge_e": -0.37, "bader_charges_e": {"Ir1": 0.18, "C2": -0.05, "C4": -0.1, "C6": -0.08, "C8": -0.08, "C10": -0.1, "C12": 0.79, "O13": -1.06, "C14": 0.79, "O15": -1.06}, "work_function_eV": {"clean": 5.53, "with_it": 5.3}, "d_band_centre_of_the_bonded_atoms_when_clean_eV": -2.05, "largest_move_of_a_slab_atom_Å": 0.17, "wavenumbers_cm-1": "63i 44 64 70 104 106 135 135 192 196 231 307 331 353 370 390 391 404 407 569 585 704 754 770 789 791 856 858 932 950 993 1018 1032 1222 1270 1275 1329 1355 1771 1789 3051 3100 3106 3110 3116", "structure_Å": "Ir1 0.00 0.00 0.85; C2 3.07 0.63 2.14; H3 2.04 0.42 2.46; C4 4.13 -0.36 2.13; H5 4.00 -1.36 2.56; C6 5.39 0.34 1.98; H7 6.36 -0.06 2.26; C8 5.09 1.80 1.98; H9 5.83 2.55 2.26; C10 3.66 1.95 2.14; H11 3.15 2.82 2.56; C12 -0.73 -1.68 1.76; O13 -0.44 -2.19 2.78; C14 -1.34 1.24 1.77; O15 -1.28 1.82 2.80; Ir(s) -0.16 1.39 -1.44; Ir(s) 0.40 -1.35 -1.44; Ir(s) 2.21 0.45 -0.57; Ir(s) -2.43 0.97 0.10; Ir(s) -1.85 -1.85 0.10; Ir(s) 4.72 -0.46 0.06; Ir(s) 4.16 2.27 0.06"}}, "notes": ["Whatever has over nine atoms other than H is in a wider cell than the rest. Each energy is taken against its own cell's clean slab.", "In rev-vdW-DF2, r²SCAN+rVV10, optB88-vdW, RPBE the top lies below the reactants or the products, so the barrier is only the rise to the higher of those."], "doubts": ["Some of these results are doubtful; see the notes after them."], "notes_on_the_results": {"doubts": ["IrCp(CO)2* has a ring that lies on the slab, and holds its Ir by only one carbon, so it's well on the way to splitting.", "IrCp(CO)2* has a pose 0.35 eV lower in rev-vdW-DF2 that counts as broken, though its Ir–C distance is only 2.79 Å, so its energy depends on where a bond is taken to end.", "On PET-MAD the molecule broke as it landed in 21 of 112 tries, so it probably also has a faster way to split than this one."]}, "run_times": ["a search for a fragment's poses with the learned potential PET-MAD (135 atoms): 1,987 s on 16 vCPUs (AMD EPYC).", "a search for a step's saddles with the learned potential PET-MAD (135 atoms): 1,328 s on 16 vCPUs (AMD EPYC).", "rev-vdW-DF2 search for a saddle and its ends in our DFT code, with the learned potential PET-MAD choosing the steps, 5 runs (135 atoms): 608 to 2,473 s each on 16 vCPUs (AMD EPYC).", "rev-vdW-DF2 relaxation of a slab in our DFT code (120 atoms): 117 s on 16 vCPUs (AMD EPYC).", "rev-vdW-DF2 single point on a slab in our DFT code, with a search for lower electronic states, 3 runs (120 to 135 atoms): 74 to 692 s each on 16 vCPUs (AMD EPYC).", "r²SCAN+rVV10 single point on a slab in our DFT code, with a search for lower electronic states, 2 runs (120 to 135 atoms): 294 to 540 s each on 16 vCPUs (AMD EPYC, Intel Xeon).", "optB88-vdW single point on a slab in our DFT code, with a search for lower electronic states, 2 runs (120 to 135 atoms): 106 to 108 s each on 16 vCPUs (AMD EPYC).", "RPBE single point on a slab in our DFT code, with a search for lower electronic states, 2 runs (120 to 135 atoms): 81 to 198 s each on 16 vCPUs (AMD EPYC, Intel Xeon).", "searches for saddles and their ends with a learned potential, and not DFT (135 atoms): 40 s on one shared H100.", "rev-vdW-DF2 force constants of an adsorbate by finite differences in our DFT code, 3 runs (135 atoms): 1,746 to 4,305 s each on 16 vCPUs (AMD EPYC, Intel Xeon)."]}